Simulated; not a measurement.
{"formula": "Li3Mg2OsO6", "space_group": "C2/m", "property": "effective masses", "method": {"name": "r²SCAN without spin–orbit coupling or phonons, as the bare bands' conductivity masses, averaged over each edge's carriers at 300 K", "program": "The DFT code and BoltzTraP2 26.3.1"}, "notes": ["A carrier's mass is the harmonic mean over directions.", "The distance to the next band is the least at one k-point, among the states within 0.1 eV of the edge.", "Spin–orbit coupling on its heavy atoms can change the masses markedly.", "The moments are held in their order, which a real crystal may have lost at 300 K. Another order, even of nearly the same energy, can halve or double a heavy mass.", "The remaining notes are on the crystal's structure and ground state.", "With spin–orbit coupling a gap in r²SCAN is usually too narrow, so it needn't be nearer the real one than the gap without.", "The magnetic orders were compared without spin–orbit coupling, which is strong on Os, and can change which is lowest.", "r²SCAN can choose the wrong magnetic order, or give one to a crystal that really has none."], "caution": "Some of these results are doubtful; see the notes after them.", "structure": {"cell": {"a": 5.15, "b": 8.916, "c": 5.115, "beta": 109.71}, "sites": [["Li", "2a", 0, 0, 0], ["Li", "4g", 0, 0.336, 0], ["Mg", "4h", 0, 0.1667, 0.5], ["Os", "2d", 0, 0.5, 0.5], ["O", "4i", 0.2574, 0, 0.7283], ["O", "8j", 0.236, 0.3406, 0.7307]], "relaxed_in": "r²SCAN", "starting_structure": "a calculated one from the Open Quantum Materials Database"}, "values": {"electron_mass_mₑ": 5.0, "electron_masses_by_direction_mₑ": {"at 4° from a": 2.0, "along b": 18, "at 4° from the normal to the ab plane": 18}, "electron_density_of_states_mass_mₑ": 7.5, "effective_density_of_conduction_states_at_300_K_per_cm3": 5.2e+20, "distance_to_the_next_conduction_band_of_its_spin_eV": 0.04, "hole_mass_mₑ": 3.4, "hole_masses_by_direction_mₑ": {"at 9° from a": 1.9, "at 9° from the normal to the ab plane": 5.2, "along b": 6.8}, "hole_density_of_states_mass_mₑ": 3.6, "effective_density_of_valence_states_at_300_K_per_cm3": 1.7e+20, "distance_to_the_next_valence_band_of_its_spin_eV": 0.18}, "ground_state": {"method": "r²SCAN", "program": "dft", "energy_above_hull_meV_per_atom": 3, "magnetic_order": "antiferromagnetic"}, "notes_on_the_results": {"notes": ["The gap of these bands, 1.49 eV, is well under HSE06's, 2.77, so their edges may be other states than the real ones, or have other shapes.", "The magnetic cell is twice as large as the crystal's primitive cell. That folds the bands, so the next band can be the same one, brought from another wavevector.", "The remaining notes are on the crystal's structure and ground state.", "A non-collinear magnetic order, of which none was calculated, is likely to be lower.", "Without a U, the gap in r²SCAN of a compound with moments on an open d shell can be several times too narrow."], "on_the_method": {"known_error": "We have no test on magnets or on bands as narrow as its electrons' and holes', whose masses depend strongly on the functional, and whose real carriers often hop as small polarons."}}, "run_times": {"this_property": ["r²SCAN single point with band energies, 5 runs (24 atoms, 256 k-points, spin-polarised): from 17 s (bands at 55 k-points) to 2.6 min (bands at 320 k-points) on 16 vCPUs, summing to 4.4 min.", "BoltzTraP2, band interpolation and Boltzmann transport (24 atoms, 12 bands, 399 irreducible k-points): 11 s on 4 vCPUs (AMD EPYC).", "Together these used 72 vCPU-minutes."]}}